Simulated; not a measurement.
{"formula": "TlInSe2", "space_group": "I4/mcm", "property": "phonon spectrum", "method": {"name": "harmonic phonons by finite displacements in r²SCAN+rVV10", "program": "The DFT code for the forces and phonopy 4.13 for the interpolation, with our own scripts for the force constants and sums", "known_error": "In our tests of r²SCAN on insulators without moments, the highest optical frequency at Γ, without any longitudinal shift, was typically 1.3% from the measured one (91 crystals) and the entropy at 298 K 1.2% (62), with nine in ten within about 6 and 4%, but one soft polar mode was 30% too low."}, "notes": ["The force constants are from frozen waves at 4 distinct wavevectors, on a superlattice that is at least 13 Å across.", "The LO–TO splitting is from Born charges and ε∞ found by perturbation theory with r²SCAN.", "The sums over the modes are given whether or not the crystal survives to each temperature, and leave out anharmonicity and thermal expansion.", "An instability between the calculated wavevectors could be missed, as could a weak one to a uniform strain.", "The Debye temperature is that of a Debye spectrum with the same mean frequency, and can lie far from the usual one, which rests on the sound waves.", "A negative frequency is an imaginary one.", "Wavevectors q are in the reciprocal axes of the conventional cell.", "The vibrations are calculated without spin–orbit coupling, which can shift them with such heavy atoms.", "The remaining notes are on the crystal's structure and ground state.", "Without spin–orbit coupling, a narrow gap in r²SCAN+rVV10 of a compound of Sb, Te, Hg or Tl can be too wide as well as too narrow.", "With spin–orbit coupling a gap in r²SCAN+rVV10 is usually too narrow, so it needn't be nearer the real one than the gap without."], "caution": "Some of these results are doubtful; see the notes after them.", "values": {"has_imaginary_modes": false, "highest_frequency_cm-1": 235, "optical_frequencies_at_gamma_cm-1": [21, 28, 28, 44, 51, 51, 59, 59, 84, 96, 96, 96, 122, 156, 171, 171, 176, 184, 197, 197, 235], "frequencies_at_zone_boundary_cm-1": {"q = (1/2, 1/2, 0)": [14, 30, 31, 32, 39, 42, 53, 59, 59, 62, 67, 82, 88, 103, 104, 123, 155, 168, 176, 181, 184, 195, 218, 233], "q = (0, 0, 1)": [16, 23, 23, 31, 31, 49, 60, 60, 65, 65, 68, 76, 98, 98, 105, 126, 164, 169, 169, 185, 185, 209, 209, 230], "q = (1/2, 0, 1/2)": [26, 26, 36, 36, 47, 47, 57, 57, 60, 60, 83, 83, 89, 89, 99, 99, 170, 170, 173, 173, 204, 204, 217, 217]}, "dispersion_cm-1": {"(ζ, 0, 0)": {"ζ = 0": [0, 0, 0, 21, 28, 28, 44, 51, 59, 59, 60, 84, 96, 96, 114, 122, 156, 171, 171, 176, 184, 197, 215, 235], "ζ = 1/4*": [9, 12, 25, 27, 29, 30, 48, 54, 56, 59, 61, 84, 94, 96, 113, 122, 156, 170, 171, 178, 185, 199, 214, 235], "ζ = 1/2*": [11, 22, 27, 29, 41, 46, 49, 58, 58, 61, 62, 82, 94, 96, 109, 123, 159, 170, 170, 182, 185, 204, 212, 233], "ζ = 3/4*": [14, 25, 27, 29, 36, 48, 58, 61, 62, 64, 66, 78, 97, 98, 106, 125, 162, 170, 170, 184, 185, 208, 210, 231], "ζ = 1": [16, 23, 23, 31, 31, 49, 60, 60, 65, 65, 68, 76, 98, 98, 105, 126, 164, 169, 169, 185, 185, 209, 209, 230]}, "(ζ, ζ, 0)": {"ζ = 0": [0, 0, 0, 21, 28, 28, 44, 51, 59, 59, 60, 84, 96, 96, 114, 122, 156, 171, 171, 176, 184, 197, 215, 235], "ζ = 1/8*": [7, 10, 19, 23, 28, 29, 46, 51, 59, 60, 61, 84, 92, 99, 113, 122, 156, 170, 172, 177, 184, 197, 215, 235], "ζ = 1/4*": [11, 20, 29, 29, 31, 36, 48, 53, 58, 60, 63, 84, 89, 102, 110, 123, 156, 168, 173, 179, 185, 196, 216, 234], "ζ = 3/8*": [13, 28, 30, 30, 37, 45, 48, 58, 59, 60, 66, 83, 88, 103, 106, 123, 156, 168, 175, 180, 185, 196, 217, 234], "ζ = 1/2": [14, 30, 31, 32, 39, 42, 53, 59, 59, 62, 67, 82, 88, 103, 104, 123, 155, 168, 176, 181, 184, 195, 218, 233]}, "(0, 0, ζ)": {"ζ = 0": [0, 0, 0, 28, 28, 39, 44, 51, 51, 59, 59, 84, 96, 96, 96, 122, 156, 171, 171, 184, 197, 197, 219, 235], "ζ = 1/4*": [-5, -5, 31, 31, 36, 49, 52, 52, 54, 61, 61, 83, 93, 95, 95, 107, 163, 171, 171, 181, 199, 199, 220, 230], "ζ = 1/2*": [1, 1, 36, 36, 48, 54, 56, 56, 64, 64, 80, 87, 88, 89, 95, 95, 171, 171, 172, 173, 202, 202, 215, 224], "ζ = 3/4*": [16, 16, 31, 35, 35, 58, 59, 59, 64, 65, 65, 79, 97, 97, 100, 117, 167, 170, 170, 178, 197, 207, 207, 228], "ζ = 1": [16, 23, 23, 31, 31, 49, 60, 60, 65, 65, 68, 76, 98, 98, 105, 126, 164, 169, 169, 185, 185, 209, 209, 230]}}, "density_of_states": {"bin_width_cm-1": 20, "percent_of_modes": [3, 15, 18, 10, 13, 7, 1, 1, 15, 5, 9, 4]}, "mean_frequency_cm-1": 104, "mean_frequency_by_element_cm-1": {"Tl": 40, "In": 122, "Se": 127}, "debye_temperature_of_the_mean_frequency_K": 200, "widest_gap_cm-1": 29, "branch_groups": [{"branches": 16, "range_cm-1": [0, 126], "kinetic_energy_percent": {"Se": 42, "Tl": 37, "In": 21}}, {"branches": 8, "range_cm-1": [155, 235], "kinetic_energy_percent": {"Se": 67, "In": 33}}], "zero_point_energy_meV_per_atom": 19.4, "vibrational_free_energy_meV_per_atom": {"50 K": 17, "100 K": 8, "200 K": -26, "298 K": -70, "600 K": -252, "1000 K": -552}, "vibrational_entropy_J_per_K_mol_atoms": {"50 K": 11.8, "100 K": 23.6, "200 K": 38.9, "298 K": 48.4, "600 K": 65.6, "1000 K": 78.3}, "isochoric_heat_capacity_J_per_K_mol_atoms": {"50 K": 13.8, "100 K": 20.0, "200 K": 23.4, "298 K": 24.2, "600 K": 24.8, "1000 K": 24.9}, "isochoric_specific_heat_at_298_K_J_per_g_K": 0.203, "mean_on_site_force_constant_N_per_m": {"Tl": 24, "In": 135, "Se": 91}, "rms_displacement_along_one_axis_at_298_K_Å": null, "rms_displacement_along_one_axis_at_0_K_Å": null, "rms_displacement_by_axis_at_298_K_Å": null}, "structure": {"cell": {"a": 8.06, "c": 6.858}, "sites": [["Tl", "4a", 0, 0, 0.25], ["In", "4b", 0, 0.5, 0.25], ["Se", "8h", 0.1736, 0.6736, 0]], "relaxed_in": "r²SCAN+rVV10", "starting_structure": "a measured one from the Crystallography Open Database"}, "ground_state": {"method": "r²SCAN+rVV10", "program": "dft", "energy_above_hull_meV_per_atom": 0, "magnetic_order": "none"}, "notes_on_the_results": {"notes": ["No mode is imaginary at the wavevectors that were calculated. Between them the interpolation dips to 6i cm⁻¹ in a few modes, which is probably its own error. Calculated directly at q = (0, 0, 2/5), where it gave 6i, the lowest mode is 19 cm⁻¹.", "The optical frequencies at Γ are without the shift of the longitudinal modes, which takes none above the highest.", "The zone's boundary is listed only where a wave doubles the cell. The softest mode there has 99% of its kinetic energy on Tl, and moves the atoms mostly along c. Tl moves furthest.", "The displacements are unsettled and may be far off, and the sums at 50 to 200 K are less sure than the rest, since they rest on the longest waves, which the interpolation makes too soft.", "The dispersion's lines are in the reciprocal axes of the conventional cell, and run from Γ up to the wave that doubles the primitive cell. A point with * is interpolated, which is least sure for the lowest branches, and can make a real mode imaginary. At ζ = 0 the longitudinal modes have their shift for that direction. Here the interpolation may well make the lowest modes too soft."]}, "run_times": {"this_property": ["r²SCAN+rVV10 single point, 2 runs (8 atoms): 16 s (256 k-points) and 17 s (375 k-points) on 4 vCPUs (AMD EPYC).", "r²SCAN+rVV10 single point, 21 runs: from 13 s (8 atoms, 256 k-points) to 2.6 min (40 atoms, 75 k-points) on 16 vCPUs (AMD EPYC), summing to 15 min.", "r²SCAN DFPT permittivity and Born charges with their ground state (8 atoms, 5×5×5 k-mesh, 7×7×7 k-mesh for the density and further k-points of its own for the field's response): 3.6 min on 4 vCPUs (Intel Xeon Platinum 8259CL).", "phonopy, phonon spectrum and thermal properties from given force constants (8 atoms): 2 s on 4 vCPUs (AMD EPYC).", "phonopy, phonon density of states from given force constants (8 atoms): 2 s on 4 vCPUs (AMD EPYC).", "phonopy, phonon dispersion from given force constants (8 atoms): 2 s on 4 vCPUs (AMD EPYC).", "Together these used 4.3 vCPU-hours."]}}